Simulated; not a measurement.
{"formula": "RbHgPd2F8", "space_group": "P-1", "property": "orbital make-up of the electronic states", "method": {"name": "r²SCAN, with Löwdin's projections of the states", "program": "our DFT code", "known_error": "In our tests on 61 crystals, our DFT code and VASP agreed within 0.05 eV on a centre and 1 point on a share nine times in ten, but another choice of orbitals often changes a share by 10 to 60% of itself, and typically moves a centre by 0.1 eV, or by 0.3 for an early metal's d and 0.7 for a metal's p."}, "notes": ["Our DFT code projects the states on free atoms' orbitals, made orthogonal by Löwdin's method, and our own script averages over energy, so counts and shares are approximate.", "A shell's centre is the mean energy of the middle 80% of its filled states, over all its element's atoms, and its marks are the means around their 10% and 90% points. Its count includes its share of the bonds, so a formally empty shell has one too.", "What a shell has below the lowest energy that is counted, as in the 2s bands of N, O and F, is left out, so its count can be short.", "Energies are from the valence-band top, and states are counted down to −12 eV, or −17 for Rb 4p and Hg 5d. A shell may have gaps between its marks, so its centre is a mean and needn't be a level. Weight in a distant band can pull a mark far out, and the centre too.", "The shares of the highest filled and the lowest empty state are means over any states that are degenerate with them. Those within 0.3 eV can differ, since a flatter band nearby can outweigh that state.", "The rest of the states lies in shells that aren't named, such as most elements' outer s, or in no orbital, as between the atoms. Most metals' empty p shells aren't projected on, so their neighbours' counts and shares take in part of that weight.", "These states are calculated without spin–orbit coupling, which would split Hg 5d and Rb 4p.", "The remaining notes are on the crystal's structure and ground state.", "r²SCAN can choose the wrong magnetic order, or give one to a crystal that really has none."], "caution": "The crystal's structure or ground state is in some doubt; see the notes after the results.", "structure": {"cell": {"a": 4.374, "b": 5.255, "c": 8.796, "alpha": 84.27, "beta": 88.8, "gamma": 81.29}, "sites": [["Rb", "1a", 0, 0, 0], ["Hg", "1b", 0, 0, 0.5], ["Pd", "2i", 0.4907, 0.5014, 0.2918], ["F", "2i", 0.1018, 0.7393, 0.3111], ["F", "2i", 0.125, 0.7396, 0.7282], ["F", "2i", 0.4157, 0.279, 0.4793], ["F", "2i", 0.4367, 0.2991, 0.8962]], "relaxed_in": "r²SCAN", "starting_structure": "a calculated one from the Alexandria database"}, "values": {"filled_shells": {"Rb 4p": {"electrons_per_atom": 6.0, "centre_eV": -8.31, "lower_mark_eV": -8.4, "upper_mark_eV": -7.7}, "Hg 5d": {"electrons_per_atom": 9.9, "centre_eV": -5.17, "lower_mark_eV": -6.5, "upper_mark_eV": -2.8}, "Pd 4d": {"electrons_per_atom": 8.1, "centre_eV": -2.06, "lower_mark_eV": -5.7, "upper_mark_eV": -0.5}, "F 2p": {"electrons_per_atom": 5.6, "centre_eV": -3.91, "lower_mark_eV": -6.1, "upper_mark_eV": -1.7}}, "shares_within_0.3_eV_of_the_valence_band_top_percent": {"Pd 4d": 76, "F 2p": 16, "the rest": 7}, "shares_within_0.3_eV_of_the_conduction_band_bottom_percent": {"Pd 4d": 69, "F 2p": 25, "the rest": 6}, "shares_of_the_highest_filled_state_percent": {"Pd 4d": 73, "F 2p": 19, "Hg 5d": 1, "the rest": 7}, "shares_of_the_lowest_empty_state_percent": {"Pd 4d": 71, "F 2p": 24, "the rest": 6}, "other_spins_edge_below_the_valence_band_top_eV": 0.5, "other_spins_edge_above_the_conduction_band_bottom_eV": 1.44, "top_and_bottom_have_opposite_spins": false}, "ground_state": {"method": "r²SCAN", "program": "our DFT code", "energy_above_hull_meV_per_atom": 82, "magnetic_order": "ferromagnetic", "kind_of_order_is_decided_in_this_method": false}, "notes_on_the_results": {"notes": ["The highest energy at which Rb 4p holds most of the states is −8.18 eV, and the next band begins 1.15 eV above that.", "The remaining notes are on the crystal's structure and ground state.", "The magnetic order is undecided, since the lowest states are too close to rank with confidence.", "The gap depends on the order: in r²SCAN and on the same k-points, another state, with opposed spins and no net moment, has a gap that is 0.07 eV wider.", "In r²SCAN, a gap as narrow as this crystal's is often half the real one, or less."]}, "run_times": {"this_property": ["Our DFT code, r²SCAN single point with density of states (12 atoms, 168 k-points, 1,001-point k-mesh for the density of states, spin-polarised): 2.1 min on 16 vCPUs (Intel Xeon)."]}}